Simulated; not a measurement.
{"step": "CHC(C)C* → CCC* + CH*", "face": "Ru(10-15)", "about": "Part of a network of reactions for the thermal atomic layer deposition of Ru on itself. The slab was cut from the crystal at rev-vdW-DF2's lattice (a = 2.711, c = 4.276 Å), and is 7.2 Å thick, with its lowest 50% of atoms held. It has narrow (0001) terraces, between steps of both close-packed sorts. In rev-vdW-DF2's tests of this slab with Cl, CO and an adatom, a finer k-mesh than the energies' moved an energy of adsorption by up to 0.01 eV (0.6%), a wider cell (where the site was the same) by 0.01 eV (0.6%), and more held layers by 0.13 eV (7.0%), where the percentages are of those energies' mean size.", "method": "Plane-wave PAW DFT in our DFT code. rev-vdW-DF2 made the structures and vibrations, from starts that learned potentials proposed, and r²SCAN+rVV10, optB88-vdW and RPBE are single points on those structures. optB88-vdW is close kin to rev-vdW-DF2, so their agreement shows little, and RPBE has no dispersion, so it binds large fragments too weakly. A star marks what is adsorbed. Each fragment is alone in its cell on a clean face, where a film that grows is crowded and rough. Energies are electronic, with no zero-point energy unless they say so. The slab is Ru80, with its lowest 40 atoms held, in a cell of 1.35 nm² by 22.5 Å, with a dipole correction. Its k-mesh is 2×2 shifted for structures and 3×3 for energies, which are extrapolated from a Gaussian smearing of 0.2 eV. Each energy had a search for lower electronic states. rev-vdW-DF2's also tested for a magnet, and the other methods have spin only where it found one. Wavenumbers are with the slab held still, so by the reduced mass the stretch of a bond to one of its atoms is too low, by up to about half where that atom is much the lighter. Reactants and products are each at their lowest found, and apart, from runs that aren't among those timed here. Atoms count as bonded within 1.22 times the sum of their covalent radii plus 0.1 Å, and hollows of different stacking aren't told apart.", "search": "The learned potential PET-MAD began 18 scans and 40 guesses with the bonds half made, and refined the lowest, which it also tried at 24 other places. Another learned potential climbed from 32 copies of the lowest tops. DFT tried 3 of the lowest paths, and a lower one may exist. Moves between sites and conformers are taken to be faster than the step. One calculator jumped between all these structures, which is the likely cause of any warning on its trajectory's energy.", "known_errors": ["Against 15 barriers of small molecules on Ru, Rh, Ir and NiAl, derived from measurements (three are those of functionals that match molecular beams, one of them RPBE), the mean absolute error was 0.41 eV (46% of the mean size) in rev-vdW-DF2, 0.50 (55%) in r²SCAN+rVV10, 0.35 (39%) in optB88-vdW and 0.16 (18%) in RPBE. On average rev-vdW-DF2 put the 7 from the gas 0.56 eV (77%) too low, the 5 splittings on the surface 0.29 eV (31%) too low and the 3 recombinations 0.28 eV (22%) too high. In rev-vdW-DF2, 29 differences between them of over 0.2 eV (0.87 on average) were 58% off, and 86% had the right sign. So rev-vdW-DF2 missed our pass mark (0.2 eV and 25%, with differences under 50% off and 85% right in sign). RPBE met it. Trends between faces are barely tested. No measured case had a halogen, a precursor or a large ligand, or was on Mo or a silicide.", "A random 162 steps were searched again on PET-MAD alone, about three times as hard and from another seed. In rev-vdW-DF2 its top was over 0.1 eV lower (about 14% of a typical barrier) in 24, and that much higher in 11. Only 10 of the lower ones were converged saddles that lead to the products, and those were at most 0.5 eV lower.", "As a test of the program alone, VASP made r²SCAN+rVV10 single points on the same structures for 1099 steps of smaller fragments without spin. Its barriers differed from our DFT code's by a mean 0.004 eV (0.6% of their mean size), and by at most 0.03."], "outcome": "The top is a saddle that was converged on DFT's forces, with a negative curvature along its mode. DFT relaxations from its two sides gave the structures before and after it. Those could stop at 0.05 eV/Å, so either may be a shelf and no true minimum.", "top_above_the_reactants_eV": {"rev-vdW-DF2": 0.62, "r²SCAN+rVV10": 0.63, "optB88-vdW": 0.61, "RPBE": 0.62, "range": "0.02 eV, 3% of their mean size (0.02 eV without RPBE)"}, "reaction_energy_eV": {"rev-vdW-DF2": -0.85, "r²SCAN+rVV10": -0.93, "optB88-vdW": -0.82, "RPBE": -0.79, "range": "0.14 eV, 17% of their mean size (0.11 eV without RPBE)", "signs": "agree"}, "rates": {"about": "By transition-state theory, at kT/h over the highest in free energy of the top and the two sides, with no tunnelling, diffusion or count of equivalent paths. Where two fragments meet, a constant is per site, and is to be multiplied by both coverages. The adsorbate's atoms vibrate harmonically on a rigid slab, with imaginary modes and those under 50 cm⁻¹ raised to that, which understates the entropy of what is loosely bound.", "°C": [200, 300, 400], "forward": {"rev-vdW-DF2_zero_point_change_to_the_top_eV": -0.06, "rev-vdW-DF2_prefactor_over_the_top_at_300_°C_per_s": "1.2e+13", "log10_rate_constant_per_s": {"rev-vdW-DF2": [7.1, 8.2, 9.0], "r²SCAN+rVV10": [7.0, 8.1, 8.9], "optB88-vdW": [7.2, 8.3, 9.1], "RPBE": [7.2, 8.3, 9.0], "range": [0.2, 0.2, 0.2], "range_without_RPBE": [0.2, 0.2, 0.2]}}, "backward": {"rev-vdW-DF2_zero_point_change_to_the_top_eV": -0.02, "rev-vdW-DF2_prefactor_over_the_top_at_300_°C_per_s": "6.3e+12", "log10_rate_constant_per_s": {"rev-vdW-DF2": [-2.6, 0.1, 2.0], "r²SCAN+rVV10": [-3.6, -0.8, 1.3], "optB88-vdW": [-2.3, 0.4, 2.2], "RPBE": [-2.0, 0.6, 2.4], "range": [1.6, 1.4, 1.1], "range_without_RPBE": [1.3, 1.2, 0.9]}}}, "in_rev-vdW-DF2": {"apart": {"CHC(C)C*": "C to 3 Ru; C to 2 Ru (×2); C to 4 Ru", "CH*": "C to 4 Ru", "CCC*": "C to 3 Ru (×2); C to 2 Ru"}, "along_the_path": {"before": {"eV_against_the_top_on_the_structures_mesh": -0.61, "parting_C2–C4_Å": 1.51, "bonded": "C to 3 Ru; C to 2 Ru (×2); C to 4 Ru"}, "top": {"eV_against_the_top_on_the_structures_mesh": 0.0, "parting_C2–C4_Å": 2.02, "bonded": "C to 3 Ru; C to 2 Ru (×2); C to 4 Ru"}, "after": {"eV_against_the_top_on_the_structures_mesh": -1.21, "parting_C2–C4_Å": 3.66, "bonded": "C to 3 Ru (×3); C to 2 Ru"}}, "at_the_top": {"bonds_to_the_slab_Å": {"C1–Ru(s)": [1.99, 2.07, 2.17], "C2–Ru(s)": [2.2, 2.25], "C3–Ru(s)": [1.98, 2.15, 2.27, 2.51], "C4–Ru(s)": [1.98, 2.0]}, "own_bonds_Å": {"C1–C2": 1.41, "C2–C3": 1.41, "C4–H5": 1.1}, "bader_charge_e": -1.44, "bader_charges_e": {"C1": -0.44, "C2": -0.2, "C3": -0.45, "C4": -0.44, "H5": 0.1}, "work_function_eV": {"clean": 4.87, "with_it": 4.89}, "d_band_centre_of_the_bonded_atoms_when_clean_eV": -1.44, "largest_move_of_a_slab_atom_Å": 0.17, "wavenumbers_cm-1": "366i 219 280 303 342 401 455 486 512 583 615 838 1060 1233 3014", "structure_Å": "C1 0.00 0.00 0.32; C2 1.36 -0.25 0.61; C3 2.03 -1.44 0.26; C4 2.36 1.42 1.18; H5 1.92 1.47 2.19; Ru(s) 1.09 0.01 -1.55; Ru(s) -1.03 -1.52 -0.65; Ru(s) -1.29 1.17 -0.64; Ru(s) 3.43 0.32 -0.08; Ru(s) 1.40 -2.66 -1.39; Ru(s) 3.69 -2.45 -0.09; Ru(s) 3.00 2.86 -0.05"}}, "run_times": ["a search for a fragment's poses with the learned potential PET-MAD (85 atoms): 632 s on 16 vCPUs (Intel Xeon).", "a search for a step's saddles with the learned potential PET-MAD (85 atoms): 367 s on 16 vCPUs (AMD EPYC).", "rev-vdW-DF2 search for a saddle and its ends in our DFT code, with the learned potential PET-MAD choosing the steps (85 atoms): 3,239 s on 16 vCPUs (Intel Xeon).", "rev-vdW-DF2 relaxation of a slab in our DFT code (80 atoms): 45 s on 16 vCPUs (AMD EPYC).", "rev-vdW-DF2 single point on a slab in our DFT code, with a search for lower electronic states, 3 runs (80 to 85 atoms): 29 to 444 s each on 16 vCPUs (AMD EPYC).", "r²SCAN+rVV10 single point on a slab in our DFT code, with a search for lower electronic states, 2 runs (80 to 85 atoms): 156 to 230 s each on 16 vCPUs (AMD EPYC).", "optB88-vdW single point on a slab in our DFT code, with a search for lower electronic states, 2 runs (80 to 85 atoms): 54 to 121 s each on 16 vCPUs (AMD EPYC, Intel Xeon).", "RPBE single point on a slab in our DFT code, with a search for lower electronic states, 2 runs (80 to 85 atoms): 37 to 63 s each on 16 vCPUs (AMD EPYC).", "searches for saddles and their ends with a learned potential, and not DFT (85 atoms): 37 s on one shared H100.", "rev-vdW-DF2 force constants of an adsorbate by finite differences in our DFT code (85 atoms): 660 s on 16 vCPUs (AMD EPYC)."]}